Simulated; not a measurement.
{"formula": "TlAgPu2Cl8", "space_group": "P2/m", "property": "band gap", "method": {"name": "HSE06, without phonons or spin–orbit coupling", "program": "dft", "known_error": "We have no test on such magnets, and in our tests on four magnetic dioxides of actinides HSE06 missed the measured gap by 0.3 eV on average."}, "notes": ["HSE06's band edges were sought on its k-mesh, at points where the ground state's bands lie at or near their edges, and where its own levels pointed to a narrower gap. So a place that symmetry doesn't fix is usually taken from those bands, and is only rough.", "HSE06 with spin–orbit coupling isn't set up here for magnets.", "Spin–orbit coupling, which is left out, splits a partly filled f shell, and may change this gap markedly.", "Coordinates of k are in the reciprocal axes of the conventional cell.", "The remaining notes are on the crystal's structure and ground state.", "A partly filled 5f shell has several states in r²SCAN, and a calculation can end in one that is up to 0.1 eV per atom above the lowest, with another gap and another ranking of the magnetic orders.", "r²SCAN puts the filled 5f levels of plutonium too high and the empty ones too low, so the real gap may be much wider than r²SCAN's, as it was by 1.5 to 2 eV in our tests of three dioxides.", "r²SCAN+rVV10 can choose the wrong magnetic order, or give one to a crystal that really has none."], "caution": "The crystal's structure or ground state is in some doubt; see the notes after the results.", "values": {"band_gap_eV": 3.39, "gap_type": "indirect", "valence_top_at": "near k = (0.16, 0.5, −0.11)", "conduction_bottom_at": "zone-boundary point k = (0.5, 0, 0)", "least_direct_gap_eV": 3.43, "least_direct_gap_at": "near k = (0.16, 0.5, −0.11)", "band_gap_with_spin_orbit_eV": null}, "structure": {"cell": {"a": 6.625, "b": 8.619, "c": 6.25, "beta": 94.81}, "sites": [["Tl", "1a", 0, 0, 0], ["Ag", "1b", 0, 0.5, 0], ["Pu", "2l", 0.5, 0.2576, 0.5], ["Cl", "2m", 0.2721, 0, 0.6042], ["Cl", "2n", 0.2684, 0.5, 0.6325], ["Cl", "4o", 0.2657, 0.2802, 0.1329]], "relaxed_in": "r²SCAN+rVV10", "starting_structure": "a calculated one from the Alexandria database"}, "ground_state": {"method": "r²SCAN+rVV10", "program": "dft", "energy_above_hull_meV_per_atom": 98, "band_gap_eV": 1.09, "band_gap_with_spin_orbit_eV": 0.91, "magnetic_order": "antiferromagnetic"}, "notes_on_the_results": {"notes": ["The remaining notes are on the crystal's structure and ground state.", "The ground state's moments on plutonium are the spins alone, without the orbital moments that spin–orbit coupling brings. The real moments on plutonium, and their order, may be quite different, or they may vanish."]}, "run_times": {"this_property": ["HSE06 single point with band energies, 2 runs (12 atoms, 24 k-points, bands at 6 k-points, spin-polarised): 8.0 min each on 16 vCPUs (Intel Xeon).", "PBEsol+U single point, 2 runs (12 atoms, 8 k-points, spin-polarised): 37 to 51 s each on 4 vCPUs (Intel Xeon).", "PBEsol+U search for the lowest filling of the orbitals (12 atoms, 8 k-points, spin-polarised, light settings): 86 s on 4 vCPUs (Intel Xeon).", "Together these used 4.5 vCPU-hours."]}}